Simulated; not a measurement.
{"formula": "Pd4Au5Bi", "space_group": "C2/m", "property": "Mössbauer parameters", "of": {"nucleus": "197Au"}, "method": {"name": "r²SCAN", "program": "dft", "known_error": "Those of linear gold(I) were 11 to 38% too small, and those of square-planar gold(III) up to 1.9 mm/s off, most of all where the measured one is near zero."}, "notes": ["Spin–orbit coupling is left out, which can move the gradients at and beside Au and Bi. In our tests it moved some heavy elements' by next to nothing, and Bi's in Bi₂Se₃ by over half.", "Where the asymmetry is near 1, the signs and Vzz's axis say little."], "structure": {"cell": {"a": 13.904, "b": 4.275, "c": 6.95, "beta": 117.8}, "sites": [["Pd", "4i", 0.1781, 0, 0.9225], ["Pd", "4i", 0.4762, 0, 0.2429], ["Au", "2a", 0, 0, 0], ["Au", "4i", 0.3086, 0, 0.3754], ["Au", "4i", 0.3381, 0, 0.7987], ["Bi", "2c", 0, 0, 0.5]], "relaxed_in": "r²SCAN", "starting_structure": "a calculated one from the Alexandria database"}, "values": {"sites": {"Au1": {"isomer_shift_mm_per_s": null, "quadrupole_splitting_mm_per_s": 1.34, "Vzz_1e21_V_per_m2": 12.6, "asymmetry": 0.08, "Vzz_axis": "at 87° to its shortest bond (to Pd)"}, "Au2": {"isomer_shift_mm_per_s": null, "quadrupole_splitting_mm_per_s": -1.02, "Vzz_1e21_V_per_m2": -9.52, "asymmetry": 0.19, "Vzz_axis": "towards a neighbouring Pd"}, "Au3": {"isomer_shift_mm_per_s": null, "quadrupole_splitting_mm_per_s": 0.62, "Vzz_1e21_V_per_m2": 5.23, "asymmetry": 0.87, "Vzz_axis": "along b"}}}, "ground_state": {"method": "r²SCAN", "program": "dft", "energy_above_hull_meV_per_atom": 95, "magnetic_order": "none"}, "notes_on_the_results": {"notes": ["The parameters are for atoms at rest. Velocities are for the γ ray of 77.3 keV. The splitting has the sign of eQVzz, for the ground level's tabulated quadrupole moment Q of +547 mb (Stone, IAEA, INDC(NDS)-0833, 2021). A site's number counts its element's sites in the structure's order.", "At Au1 the isomer shift comes out as +0.32 mm/s.", "At Au2 the isomer shift comes out as +0.43 mm/s.", "At Au3 the isomer shift comes out as +0.77 mm/s.", "By Löwdin's projections in the DFT code, Au1's d orbitals hold 9.76 electrons, and dxy + dx²−y² − (dxz + dyz)/2 − dz² is −0.04, with z along the axis of Vzz; Au2's d orbitals hold 9.77 electrons, and dxy + dx²−y² − (dxz + dyz)/2 − dz² is +0.01, with z along the axis of Vzz; Au3's d orbitals hold 9.76 electrons, and dxy + dx²−y² − (dxz + dyz)/2 − dz² is −0.02, with z along the axis of Vzz. These counts move charge from anions to cations, so they compare only between sites with like neighbours, and to about 0.03 electron. A positive imbalance makes Vzz more positive, but uneven p orbitals, which aren't counted, often outweigh it.", "The isomer shift is against a source in Pt, from the density at the nucleus by a straight line that is fitted to the measured shifts of 12 sites. It misses those by nearly a fifth of their range, so the shift isn't given as a value."]}, "run_times": {"this_property": ["r²SCAN single point with electric field gradients (10 atoms, 2,304 k-points): 1.7 min on 16 vCPUs (Intel Xeon).", "r²SCAN single point with electric field gradients on a coarser k-mesh as a check (10 atoms, 1,125 k-points): 52 s on 16 vCPUs (Intel Xeon).", "r²SCAN single point (10 atoms, 480 k-points): 37 s on 16 vCPUs (Intel Xeon).", "Together these used 51 vCPU-minutes."]}}